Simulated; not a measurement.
{"formula": "MgCd3(CO3)4", "space_group": "R-3", "property": "orbital make-up of the electronic states", "method": {"name": "r²SCAN, with Löwdin's projections of the states", "program": "our DFT code", "known_error": "In our tests on 61 crystals, our DFT code and VASP agreed within 0.05 eV on a centre and 1 point on a share nine times in ten, but another choice of orbitals often changes a share by 10 to 60% of itself, and typically moves a centre by 0.1 eV, or by 0.3 for an early metal's d and 0.7 for a metal's p."}, "notes": ["Our DFT code projects the states on free atoms' orbitals, made orthogonal by Löwdin's method, and our own script averages over energy, so counts and shares are approximate.", "A shell's centre is the mean energy of the middle 80% of its filled states, over all its element's atoms, and its marks are the means around their 10% and 90% points. Its count includes its share of the bonds, so a formally empty shell has one too.", "What a shell has below the lowest energy that is counted, as in the 2s bands of N, O and F, is left out, so its count can be short.", "In our tests against measurement (in arXiv:1505.05245 and arXiv:2007.11150), r²SCAN put the d states of Zn and Cd 1.6 to 3.2 eV too high.", "Energies are from the valence-band top, and states are counted down to −12 eV, or −17 for Cd 4d. A shell may have gaps between its marks, so its centre is a mean and needn't be a level. Weight in a distant band can pull a mark far out, and the centre too.", "The shares of the highest filled and the lowest empty state are means over any states that are degenerate with them. Those within 0.3 eV can differ, since a flatter band nearby can outweigh that state.", "The remaining notes are on the crystal's structure and ground state.", "The gap in r²SCAN is typically 20 to 30% too narrow, by our tests."], "caution": "Some of these results are doubtful; see the notes after them.", "values": {"filled_shells": {"Cd 4d": {"electrons_per_atom": 10.0, "centre_eV": -6.36, "lower_mark_eV": -7.6, "upper_mark_eV": -4.6}, "C 2p": {"electrons_per_atom": 1.4, "centre_eV": -6.4, "lower_mark_eV": -7.6, "upper_mark_eV": -4.7}, "O 2p": {"electrons_per_atom": 4.9, "centre_eV": -3.62, "lower_mark_eV": -7.9, "upper_mark_eV": -0.9}}, "shares_within_0.3_eV_of_the_valence_band_top_percent": {"O 2p": 93, "Cd 4d": 6, "the rest": 1}, "shares_within_0.3_eV_of_the_conduction_band_bottom_percent": {"C 2p": 6, "O 2p": 6, "the rest": 89}, "shares_of_the_highest_filled_state_percent": {"O 2p": 93, "Cd 4d": 6, "the rest": 1}, "shares_of_the_lowest_empty_state_percent": {"O 2p": 4, "C 2p": 3, "the rest": 93}}, "structure": {"cell": {"a": 4.859, "c": 31.943}, "sites": [["Mg", "3a", 0, 0, 0], ["Cd", "3b", 0, 0, 0.5], ["Cd", "6c", 0, 0, 0.2545], ["C", "6c", 0, 0, 0.1233], ["C", "6c", 0, 0, 0.3709], ["O", "18f", 0.0045, 0.2666, 0.8767], ["O", "18f", 0.0331, 0.7534, 0.6289]], "relaxed_in": "r²SCAN", "starting_structure": "a calculated one from the Materials Project"}, "ground_state": {"method": "r²SCAN", "program": "our DFT code", "energy_above_hull_meV_per_atom": 2, "magnetic_order": "none"}, "notes_on_the_results": {"notes": ["The rest of the states lies in shells that aren't named, such as most elements' outer s, or in no orbital, as between the atoms. At the conduction-band bottom it is so large that the named shells are a poor description. Most metals' empty p shells aren't projected on, so their neighbours' counts and shares take in part of that weight."]}, "run_times": {"this_property": ["Our DFT code, r²SCAN single point with density of states (20 atoms, 6×6×6 k-mesh, 13×13×13 k-mesh for the density of states): 20 s on 16 vCPUs (AMD EPYC)."]}}